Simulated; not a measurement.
{"what": "Modifying a surface, as before an etch: NH₂ replaced by Br, on β-Si₃N₄(0001) with 6.0 NH₂ and 6.0 NH per nm²", "coverage": "6 exchanges in the cell, which is 4.0 per nm², or 2 for each (1×1) cell of the unreconstructed face", "series": "The coverage changes, through 1, 3, 6 and 9 in the cell.", "method": "Plane-wave PAW DFT in our DFT code, with a smooth cutoff centred on 570 eV, a Γ-centred 2×2 mesh, a dipole correction, and Gaussian smearing of 0.02 eV, extrapolated to zero. Slabs and gases were relaxed in r²SCAN+rVV10. RPBE, rev-vdW-DF2 and HSE06 are single points on the r²SCAN+rVV10 structures and lattice, and of those only rev-vdW-DF2 has dispersion. The cell keeps the untreated lattice, so a modified layer can be strained. Energies have no zero-point, thermal or spin–orbit terms, and none is a barrier. Each slab's energy had a search for lower electronic states, spin-polarised ones included (a lighter one in HSE06). Each gas is the lowest of a few shapes, in each functional's own lowest spin, which needn't be the measured ground state.", "starting_surface": "H₄₅N₆₉Si₄₅, over 149.9 Å². The slab was cut from the bulk crystal, with five atomic planes. Its lowest layers are held at the bulk's places, and their cut bonds are capped with H. Its top was annealed with the learned potential PET-MAD-S 1.6, and r²SCAN+rVV10 then chose among several forms. The crystal's own narrow channels run straight through the slab, to its held back.", "search": "Basin hopping with short anneals, on the learned potentials PET-MAD-XS and PET-MAD-S (1.6), which have no spin, tried 7,766 structures, with the added atoms on the surface, in its bonds and beneath it. The lowest structures at a lower coverage (repeated at other sites) and with other added elements were also tried here, first on a learned potential. The surface's own atoms could move, but none was added or lost beyond the exchange, which fixes only the net composition. A structure didn't count if a molecule had come off (but for a hydride that hydrogen bonds hold), if two like added atoms had bonded, if one lay among the held atoms, or if it stood over 6 Å above the starting top. DFT calculated 16 of them and relaxed 6, with PET-MAD-S choosing the optimiser's steps. The lowest in this cell needn't be the real surface's form, nor one that it can reach.", "known_errors": "This surface's values haven't been checked against measurements. On elemental metals, r²SCAN+rVV10 overbound 14 measured adatoms by a mean 12% of their bonds (0.41 eV), and RPBE erred by 5%. Against nine measured enthalpies of reactions among main-group gases, the bare electronic energies were off by a mean 2% (0.16 eV) in r²SCAN+rVV10, 8% in RPBE, 5% in rev-vdW-DF2 and 2% in HSE06. Against four of tungsten's fluorides, which also lack spin–orbit coupling, r²SCAN+rVV10 overbound by a mean 7% (0.9 eV). Removal energies haven't been checked against measurements, and aren't etch rates. They can jump by several eV between coverages, with how well the hole heals. Of about 1,600 whose remaining atoms another calculation also reached, a fifth were over 10% lower with the rest in its lowest known form. RPBE's removal energies can be far below the others'. In one test each on Si, TiN and HfO₂, relaxing the slabs in RPBE at its own volume raised them by 1, 5 and 19% (up to 0.65 eV), which closed under a fifth of that difference. A second search, twice as hard and from another seed, ended over 0.05 eV a cell above or below the first in 3 of 78 plain overlayers, and in 33 of 76 rebuilt layers. Those 33 differed by a median 3% of the mean reaction energy (0.04 eV), and four by over 10%. On the same structures and one k-point, VASP differed from our DFT code by a mean 0.7% in both 173 reaction energies (0.01 eV) and 100 removal energies (0.03 eV).", "lowest_structure_in_r²SCAN+rVV10": "The added atoms lie on the surface, and break none of its back bonds.", "reaction_energies_eV (negative is downhill)": [{"reaction": "NH₂(surface) + HBr(g) → Br(surface) + NH₃(g)", "mean_from_the_starting_surface": {"r²SCAN+rVV10": -0.36, "RPBE": -0.33, "rev-vdW-DF2": -0.34, "HSE06": -0.31}, "methods_on_its_sign": "they agree", "mean_from_3_to_6_in_the_cell": {"r²SCAN+rVV10": -0.28, "RPBE": -0.25, "rev-vdW-DF2": -0.27, "HSE06": -0.23}}, {"reaction": "NH₂(surface) + 1/2 Br₂(g) → Br(surface) + 1/2 N₂(g) + H₂(g)", "mean_from_the_starting_surface": {"r²SCAN+rVV10": 0.11, "RPBE": 0.0, "rev-vdW-DF2": 0.06, "HSE06": 0.25}, "methods_on_its_sign": "too near zero to tell"}], "the_modified_layer": {"about": "All in r²SCAN+rVV10, as means over each group. For the surface's own atoms, two numbers are the values before and after the modification. Bonds are judged by distance. A back bond joins two of the starting surface's atoms, other than H and terminal groups, and counts as broken once it's 25% longer or another atom has gone into it. ICOHP (more negative for a stronger covalent bond, and not a bond energy) and the bond order ICOBI come from our DFT code's own, still provisional projection, and compare only between bonds of the same elements. Bader's charges are left out where their basins are in doubt. Löwdin's depend on the projection, and show only trends.", "added_atoms": [{"atoms": "6 Br, bonded to 1 Si", "height_over_those_Å": 2.0, "Bader_charge_e": -0.74, "Löwdin_charge_e": -0.24, "Br–Si": {"length_Å": 2.26, "ICOHP_eV": -6.34, "ICOBI": 0.83}}], "lowest_and_highest_added_atom_over_the_starting_top_Å": [-0.29, -0.29], "mean_distance_to_the_nearest_like_added_atom_Å": {"Br": 4.24}, "the_surface's_atoms": [{"atoms": "6 Si, bonded to 1 Br of the added atoms", "rise_Å": -0.03, "Bader_charge_e": [3.22, 3.13], "change_of_Löwdin_charge_e": -0.13, "back_bonds_an_atom": {"before": 3.0, "kept": 3.0}, "kept_back_bonds": {"to": "N", "length_Å": [1.723, 1.709], "ICOHP_eV": [-8.21, -8.21], "ICOBI": [0.793, 0.816]}}], "broken_back_bonds_in_the_cell": 0}, "levels_eV": {"about": "The edges are the highest filled and lowest empty levels on the mesh, from the vacuum over the top face. The whole slab's are often states of its untreated back, so the upper half's take only levels with a third or more of their weight above about the starting slab's middle, and can jump by 1 eV or more as a level crosses that share. They are a thin slab's, which may be surface states, and aren't the bulk's ionisation energy or electron affinity.", "edges": {"r²SCAN+rVV10": {"before": {"whole_slab": [-4.25, -0.52], "upper_half": [-4.41, -0.52]}, "after": {"whole_slab": [-5.89, -1.24], "upper_half": [-5.91, -1.0]}}, "HSE06": {"before": {"whole_slab": [-4.84, -0.63], "upper_half": [-5.01, -0.63]}, "after": {"whole_slab": [-6.49, -1.44], "upper_half": [-6.51, -0.98]}}}, "rise_of_the_vacuum_level_over_the_held_atoms'_potential": {"r²SCAN+rVV10": 1.67, "RPBE": 1.61, "rev-vdW-DF2": 1.58, "HSE06": 1.68}}, "other_structures": {"others_that_r²SCAN+rVV10_relaxed_to_within_0.01_to_0.2_eV_a_cell": 4, "some_with_other_sites_or_bonds (which needn't be the next lowest)": [{"r²SCAN+rVV10_energy_above_this_one_eV_a_cell": 1.18, "added_atoms": "6 Br bonded to 1 Si. Broken bonds of the surface's own: 1. New ones: 1."}]}, "structure": {"about": "Relaxed in r²SCAN+rVV10, in Cartesian Å, and without its 81 deepest atoms.", "cell": [[13.158, 0.0, 0.0], [-6.579, 11.395, 0.0], [0.0, 0.0, 29.0]], "added": ["Br 2.04 1.32 10.99", "Br -2.16 8.70 10.99", "Br 6.70 1.38 10.99", "Br 2.08 8.94 10.99", "Br 6.70 8.93 10.99", "Br 4.38 4.93 10.99"], "others": ["H 10.33 0.83 11.25", "H 8.72 5.83 11.25", "H 0.69 4.73 11.25", "H -0.38 5.88 10.72", "H 8.26 4.33 10.72", "H 11.86 1.19 10.72", "N 8.67 5.21 10.45", "N 0.17 5.08 10.45", "N 10.89 1.11 10.45", "H 4.53 1.95 9.78", "H -3.95 10.54 9.78", "H -0.58 10.30 9.78", "H 4.59 9.55 9.77", "H 2.60 6.79 9.77", "H 5.98 6.45 9.77", "H -2.32 5.63 9.67", "H 9.45 2.77 9.67", "H -0.54 3.00 9.67", "N 8.78 7.57 9.09", "N 8.79 0.02 9.09", "N 2.16 3.81 9.09", "Si 8.12 5.97 9.02", "Si 10.51 0.24 9.02", "Si 1.11 5.18 9.02", "Si -2.69 7.79 8.99", "Si 1.51 2.23 8.99", "Si 7.76 1.37 8.99", "Si 1.56 9.84 8.99", "Si 3.86 4.02 8.99", "Si 7.75 8.93 8.99", "N -0.17 2.39 8.94", "N 8.74 2.75 8.94", "N -1.98 6.25 8.94", "N -0.13 10.01 8.92", "N 4.55 2.48 8.92", "N -4.43 10.30 8.92", "N 4.58 10.08 8.91", "N 2.14 6.53 8.91", "N 6.44 6.18 8.91", "N -2.19 11.40 7.65", "N -2.19 3.80 7.64", "N 4.39 7.60 7.64", "N 6.79 1.42 7.56", "N 1.96 1.37 7.56", "N -2.17 8.61 7.56", "Si 5.07 1.59 7.56", "Si -3.91 11.19 7.56", "Si -1.16 10.01 7.56", "Si 5.07 9.18 7.55", "Si 2.67 7.40 7.55", "Si 5.42 6.21 7.55", "N 6.79 8.98 7.55", "N 1.99 8.99 7.55", "N 4.38 4.82 7.55", "Si 9.25 3.61 7.55", "Si -1.50 5.38 7.55", "Si -1.17 2.41 7.55", "N 8.55 5.18 7.54", "N 10.98 1.02 7.54", "N 0.21 5.20 7.54"]}, "run_times": ["r²SCAN+rVV10 relaxation of the starting surface in our DFT code, with other functionals' single points (159 atoms): 418 s on 16 vCPUs (AMD EPYC).", "r²SCAN+rVV10 relaxations of a gas in our DFT code, with other functionals' single points, 5 runs (2 to 4 atoms): 29 to 321 s each on 8 vCPUs (AMD EPYC).", "relaxations with the treatment undone, on the learned potential PET-MAD-S (1.6): 517 s on 16 vCPUs (AMD EPYC).", "HSE06 single points in our DFT code, from r²SCAN+rVV10's states (159 atoms): 39 s on one H100.", "basin hopping on the learned potentials PET-MAD-XS and PET-MAD-S (1.6), 2 runs (147 atoms): 2,356 to 2,907 s each on 16 vCPUs (AMD EPYC).", "r²SCAN+rVV10 relaxations of a coverage's candidates in our DFT code, with other functionals' single points (147 atoms): 1,732 s on 16 vCPUs (AMD EPYC).", "relaxations with a learned potential, and not DFT, 2 runs (147 atoms): 1 s each on one shared H100.", "a look for atoms to remove, on the learned potential PET-MAD-S (1.6): 1 s on 16 vCPUs (Intel Xeon 6975P-C).", "HSE06 single points in our DFT code, from r²SCAN+rVV10's states (147 atoms): 1,282 s on 32 vCPUs (AMD EPYC)."]}